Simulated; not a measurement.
{"formula": "Cs3TaS4", "space_group": "Pnma", "property": "refractive index and optical absorption", "method": {"name": "r²SCAN+rVV10 by independent particles, moved to HSE06's gap, without excitons, local fields, phonons or spin–orbit coupling", "program": "dft", "known_error": "In our tests on 54 crystals with direct gaps over 1.2 eV, it missed the refractive index measured below the gap by 3% on average, while Abbe numbers were about a quarter too high, and absorption near the edge was often only half the measured."}, "notes": ["The onsets share the error of HSE06's gap. In our tests on 150 semiconductors to which it gave 1 to 4 eV, HSE06 missed the measured gap by 0.3 eV on average, and was up to about 1 eV too narrow in ionic ones.", "The remaining notes are on the crystal's structure and ground state.", "The gap in r²SCAN+rVV10 is typically 20 to 30% too narrow, by our tests."], "values": {"refractive_index_at_long_wavelengths": 1.99, "electronic_permittivity": 3.96, "refractive_index_at_589_nm": 2.07, "refractive_index_at_589_nm_by_polarisation": {"along a": 2.07, "along b": 2.08, "along c": 2.07}, "birefringence_at_long_wavelengths": 0.012, "birefringence_at_589_nm": 0.014, "abbe_number": 16, "onset_of_direct_absorption_at_1_per_μm_eV": 4.02, "onset_above_band_gap_eV": 0.09, "onset_of_direct_absorption_at_10_per_μm_eV": 4.16, "direct_absorption_at_589_nm_per_μm": 0, "efficiency_of_an_ideal_solar_cell_0.5_μm_thick_by_direct_absorption_percent": 0.0}, "structure": {"cell": {"a": 9.91, "b": 11.494, "c": 9.93}, "sites": [["Cs", "4c", 0.1492, 0.25, 0.0872], ["Cs", "8d", 0.0461, 0.5393, 0.2915], ["Ta", "4c", 0.2222, 0.25, 0.5179], ["S", "4c", 0.0095, 0.25, 0.43], ["S", "4c", 0.2076, 0.25, 0.7461], ["S", "8d", 0.1678, 0.5861, 0.9522]], "relaxed_in": "r²SCAN+rVV10", "starting_structure": "a measured one from the Crystallography Open Database"}, "ground_state": {"method": "r²SCAN+rVV10", "program": "dft", "energy_above_hull_meV_per_atom": 0, "magnetic_order": "none"}, "notes_on_the_results": {"notes": ["Every transition is moved up by 0.65 eV, which makes the least direct gap 3.93 eV, as in HSE06. That is also its band gap.", "The transition across r²SCAN+rVV10's least direct gap, at Γ, is forbidden or nearly so: its Kane energy 2|p|²/m is under 0.01 eV. The first transition at that point whose mean Kane energy is 1 eV or more lies 0.40 eV higher.", "The polarisations' onsets lie close together: their spread, from where one reaches 1 per μm to where all do, is 0.03 eV.", "Up to 11 eV, the mean ε₂, smoothed, has peaks of 6.3 at 4.5 eV, 5.6 at 5.2 eV and 5.4 at 7.6 eV."]}, "run_times": {"this_property": ["HSE06 single point with band energies (32 atoms, 4 k-points, bands at 5 k-points): 41 s on 32 vCPUs (AMD EPYC).", "r²SCAN+rVV10 single point with independent-particle optics, 2 runs (32 atoms, 3×3×3 k-mesh): 39 s (1 k-point for the optics, 97 empty bands) and 11 min (211 empty bands) on 16 vCPUs (AMD EPYC).", "Together these used 3.4 vCPU-hours."]}}